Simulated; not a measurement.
{"material": "amorphous Y₀.₆B₀.₄O₁.₂₉N₀.₁₄ on 4H-SiC", "family": "amorphous insulators on GaN and silicon carbide", "design": {"channel": "4H-SiC", "host": "Y", "guest": "B", "share": 0.4, "nitrogen": 0.1}, "what": "one periodic stack of amorphous Y₀.₆B₀.₄O₁.₂₉N₀.₁₄ and 4H-SiC(0001), with two interfaces", "formula": "Y26B17C120H24N7O66Si120", "method": "Quenched from the melt with the learned potential PET-MAD, and partly relaxed in r²SCAN with the channel's inner planes held. The barriers use this stack's line-up, HSE06 edges for the channel, and dielectric-dependent PBE0 edges for the vibrating glass. The channel is two mirrored halves, whose backs are capped with hydrogen and face each other across a gap.", "check_against_measurements": {"summary": "Barriers for holes were compared with 18 photoemission values from three groups, mostly of simple oxides on GaN. A change of insulator within one group's values was 0.63 eV off, against 1.03 eV for predicting no change, but among the metal oxides alone it was hardly better than predicting no change. Barriers for electrons failed the same check (1.6 eV off, no better than no change), and oxynitrides, the interface's own dipole and the other properties are unchecked.", "properties": {"barrier for holes": {"bar": "missed, with an error in a change of 0.63 eV, where 0.5 was allowed and predicting no change gives 1.03", "least_change_taken_as_resolved": "0.65 eV"}}, "failed": {"barrier for electrons": "an error in a change of 1.63 eV, against a bar of 0.50 and 1.60 for predicting no change"}}, "known_limit": "Against 12 measured cases on GaN and SiC, ten of this method's conduction edges were within about 0.8 eV, as often high as low. MgO's was about 3 eV too low, and that of an oxide of Al and Ti 1.5 eV too high. So a change in the barrier for electrons between insulators was no better than predicting none.", "caveats": ["By our own rule, a cell is partly crystallised if its cations' strongest Bragg peak is over half a perfect crystal's. Glassy ones have 0.15 to 0.4 of it, and some lie between.", "The hybrid's gaps of these glasses can miss those of real films by about 2 eV either way. Silica's is 9.9 eV against a measured 8.9 (Afanas'ev and Stesmans, 2000), and MgO's barriers on GaN are 2.3 eV for holes and 0.1 for electrons, against a measured 1.2 and 2.8 (Supardan and colleagues, 2019)."], "quench_ps": 13.8, "partly_crystallised": false, "strongest_bragg_peak_of_the_cations": 0.16, "barriers_ev": {"electrons": 0.579, "holes": 2.283}, "r2scan_gap_at_one_k_point_ev": 2.374, "largest_force_left_ev_angstrom": 0.045, "structure_from_learned_potential": {"lattice_angstrom": [[9.228, 5.328, 0.0], [-9.228, 5.328, 0.0], [0.0, 0.0, 45.0]], "sites_fractional": [["Si", 0.0018, 0.5045, 0.6074], ["Si", 0.1701, 0.8368, 0.6104], ["Si", 0.9928, 0.9945, 0.6113], ["Si", 0.1577, 0.3309, 0.609], ["Si", 0.3366, 0.6693, 0.6089], ["Si", 0.3338, 0.1735, 0.6103], ["Si", 0.4982, 0.5034, 0.6072], ["Si", 0.6621, 0.8314, 0.6068], ["Si", 0.5006, 0.0093, 0.6113], ["Si", 0.6696, 0.3418, 0.6068], ["Si", 0.8315, 0.666, 0.6082], ["Si", 0.8335, 0.1652, 0.6088], ["C", 0.1702, 0.6697, 0.5954], ["C", 0.3343, 0.0062, 0.5958], ["C", 0.1621, 0.1655, 0.5967], ["C", 0.3282, 0.4981, 0.5951], ["C", 0.4987, 0.8391, 0.5952], ["C", 0.5, 0.3373, 0.5949], ["C", 0.6661, 0.6671, 0.5937], ["C", 0.8301, 0.9979, 0.5948], ["C", 0.668, 0.1713, 0.5959], ["C", 0.8361, 0.504, 0.5936], ["C", 0.9997, 0.8325, 0.5961], ["C", 0.9969, 0.3345, 0.5943], ["Si", 0.1678, 0.6676, 0.5532], ["Si", 0.3335, 0.0012, 0.5538], ["Si", 0.1656, 0.1659, 0.5539], ["Si", 0.3317, 0.4992, 0.5529], ["Si", 0.4993, 0.835, 0.5532], ["Si", 0.4995, 0.3336, 0.5528], ["Si", 0.667, 0.6668, 0.5523], ["Si", 0.833, 0.9996, 0.553], ["Si", 0.6666, 0.167, 0.5533], ["Si", 0.8341, 0.5008, 0.5522], ["Si", 0.0002, 0.8335, 0.5537], ["Si", 0.9995, 0.3334, 0.5527], ["C", 0.1667, 0.5, 0.5392], ["C", 0.3333, 0.8333, 0.5392], ["C", 0.1667, 1.0, 0.5392], ["C", 0.3333, 0.3333, 0.5392], ["C", 0.5, 0.6667, 0.5392], ["C", 0.5, 0.1667, 0.5392], ["C", 0.6667, 0.5, 0.5392], ["C", 0.8333, 0.8333, 0.5392], ["C", 0.6667, 1.0, 0.5392], ["C", 0.8333, 0.3333, 0.5392], ["C", 0.0, 0.6667, 0.5392], ["C", 0.0, 0.1667, 0.5392], ["Si", 0.1667, 0.5, 0.4971], ["Si", 0.3333, 0.8333, 0.4971], ["Si", 0.1667, 1.0, 0.4971], ["Si", 0.3333, 0.3333, 0.4971], ["Si", 0.5, 0.6667, 0.4971], ["Si", 0.5, 0.1667, 0.4971], ["Si", 0.6667, 0.5, 0.4971], ["Si", 0.8333, 0.8333, 0.4971], ["Si", 0.6667, 1.0, 0.4971], ["Si", 0.8333, 0.3333, 0.4971], ["Si", 0.0, 0.6667, 0.4971], ["Si", 0.0, 0.1667, 0.4971], ["C", 0.1667, 0.6667, 0.4831], ["C", 0.3333, 0.0, 0.4831], ["C", 0.1667, 0.1667, 0.4831], ["C", 0.3333, 0.5, 0.4831], ["C", 0.5, 0.8333, 0.4831], ["C", 0.5, 0.3333, 0.4831], ["C", 0.6667, 0.6667, 0.4831], ["C", 0.8333, 0.0, 0.4831], ["C", 0.6667, 0.1667, 0.4831], ["C", 0.8333, 0.5, 0.4831], ["C", 0.0, 0.8333, 0.4831], ["C", 0.0, 0.3333, 0.4831], ["Si", 0.1667, 0.6667, 0.4411], ["Si", 0.3333, 0.0, 0.4411], ["Si", 0.1667, 0.1667, 0.4411], ["Si", 0.3333, 0.5, 0.4411], ["Si", 0.5, 0.8333, 0.4411], ["Si", 0.5, 0.3333, 0.4411], ["Si", 0.6667, 0.6667, 0.4411], ["Si", 0.8333, 0.0, 0.4411], ["Si", 0.6667, 0.1667, 0.4411], ["Si", 0.8333, 0.5, 0.4411], ["Si", 0.0, 0.8333, 0.4411], ["Si", 0.0, 0.3333, 0.4411], ["C", 1.0, 0.5, 0.4273], ["C", 0.1667, 0.8333, 0.4273], ["C", 0.0, 0.0, 0.4273], ["C", 0.1667, 0.3333, 0.4273], ["C", 0.3333, 0.6667, 0.4273], ["C", 0.3333, 0.1667, 0.4273], ["C", 0.5, 0.5, 0.4273], ["C", 0.6667, 0.8333, 0.4273], ["C", 0.5, 1.0, 0.4273], ["C", 0.6667, 0.3333, 0.4273], ["C", 0.8333, 0.6667, 0.4273], ["C", 0.8333, 0.1667, 0.4273], ["Si", 1.0, 0.5, 0.3852], ["Si", 0.1667, 0.8333, 0.3852], ["Si", 0.0, 0.0, 0.3852], ["Si", 0.1667, 0.3333, 0.3852], ["Si", 0.3333, 0.6667, 0.3852], ["Si", 0.3333, 0.1667, 0.3852], ["Si", 0.5, 0.5, 0.3852], ["Si", 0.6667, 0.8333, 0.3852], ["Si", 0.5, 1.0, 0.3852], ["Si", 0.6667, 0.3333, 0.3852], ["Si", 0.8333, 0.6667, 0.3852], ["Si", 0.8333, 0.1667, 0.3852], ["C", 0.1667, 0.6667, 0.3712], ["C", 0.3333, 0.0, 0.3712], ["C", 0.1667, 0.1667, 0.3712], ["C", 0.3333, 0.5, 0.3712], ["C", 0.5, 0.8333, 0.3712], ["C", 0.5, 0.3333, 0.3712], ["C", 0.6667, 0.6667, 0.3712], ["C", 0.8333, 0.0, 0.3712], ["C", 0.6667, 0.1667, 0.3712], ["C", 0.8333, 0.5, 0.3712], ["C", 0.0, 0.8333, 0.3712], ["C", 0.0, 0.3333, 0.3712], ["H", 0.1667, 0.6667, 0.3474], ["H", 0.3333, 0.0, 0.3474], ["H", 0.1667, 0.1667, 0.3474], ["H", 0.3333, 0.5, 0.3474], ["H", 0.5, 0.8333, 0.3474], ["H", 0.5, 0.3333, 0.3474], ["H", 0.6667, 0.6667, 0.3474], ["H", 0.8333, 0.0, 0.3474], ["H", 0.6667, 0.1667, 0.3474], ["H", 0.8333, 0.5, 0.3474], ["H", 0.0, 0.8333, 0.3474], ["H", 0.0, 0.3333, 0.3474], ["Si", 0.9968, 0.4992, 0.9998], ["Si", 0.1659, 0.8328, 0.9985], ["Si", 0.9963, 0.9976, 0.9984], ["Si", 0.1717, 0.3464, 0.0007], ["Si", 0.3402, 0.6759, 0.999], ["Si", 0.3306, 0.176, 0.9965], ["Si", 0.5049, 0.51, 0.9993], ["Si", 0.6693, 0.8403, 0.0005], ["Si", 0.5014, 0.0092, 0.9981], ["Si", 0.6686, 0.3429, 0.9986], ["Si", 0.8352, 0.6672, 0.003], ["Si", 0.8411, 0.1686, 0.0001], ["C", 0.1674, 0.6671, 0.0128], ["C", 0.3324, 0.0056, 0.0119], ["C", 0.1633, 0.1706, 0.0123], ["C", 0.3392, 0.5093, 0.0141], ["C", 0.5027, 0.8422, 0.0134], ["C", 0.5, 0.3381, 0.0128], ["C", 0.6704, 0.6734, 0.0145], ["C", 0.8355, 0.0019, 0.0145], ["C", 0.6709, 0.1735, 0.0118], ["C", 0.8341, 0.5014, 0.015], ["C", 0.0019, 0.8357, 0.0137], ["C", 0.0018, 0.3376, 0.0146], ["Si", 0.1669, 0.6666, 0.0553], ["Si", 0.3333, 0.0013, 0.0548], ["Si", 0.166, 0.1671, 0.055], ["Si", 0.3345, 0.5017, 0.0559], ["Si", 0.5001, 0.835, 0.0556], ["Si", 0.4996, 0.3336, 0.0551], ["Si", 0.6669, 0.6676, 0.0562], ["Si", 0.834, 0.0003, 0.0561], ["Si", 0.667, 0.1679, 0.055], ["Si", 0.8333, 0.4996, 0.0565], ["Si", 0.0009, 0.8343, 0.0559], ["Si", 0.0003, 0.334, 0.0562], ["C", 0.1667, 0.5, 0.0698], ["C", 0.3333, 0.8333, 0.0698], ["C", 0.1667, 1.0, 0.0698], ["C", 0.3333, 0.3333, 0.0698], ["C", 0.5, 0.6667, 0.0698], ["C", 0.5, 0.1667, 0.0698], ["C", 0.6667, 0.5, 0.0698], ["C", 0.8333, 0.8333, 0.0698], ["C", 0.6667, 1.0, 0.0698], ["C", 0.8333, 0.3333, 0.0698], ["C", 0.0, 0.6667, 0.0698], ["C", 0.0, 0.1667, 0.0698], ["Si", 0.1667, 0.5, 0.1119], ["Si", 0.3333, 0.8333, 0.1119], ["Si", 0.1667, 1.0, 0.1119], ["Si", 0.3333, 0.3333, 0.1119], ["Si", 0.5, 0.6667, 0.1119], ["Si", 0.5, 0.1667, 0.1119], ["Si", 0.6667, 0.5, 0.1119], ["Si", 0.8333, 0.8333, 0.1119], ["Si", 0.6667, 1.0, 0.1119], ["Si", 0.8333, 0.3333, 0.1119], ["Si", 0.0, 0.6667, 0.1119], ["Si", 0.0, 0.1667, 0.1119], ["C", 0.1667, 0.6667, 0.1259], ["C", 0.3333, 0.0, 0.1259], ["C", 0.1667, 0.1667, 0.1259], ["C", 0.3333, 0.5, 0.1259], ["C", 0.5, 0.8333, 0.1259], ["C", 0.5, 0.3333, 0.1259], ["C", 0.6667, 0.6667, 0.1259], ["C", 0.8333, 0.0, 0.1259], ["C", 0.6667, 0.1667, 0.1259], ["C", 0.8333, 0.5, 0.1259], ["C", 0.0, 0.8333, 0.1259], ["C", 0.0, 0.3333, 0.1259], ["Si", 0.1667, 0.6667, 0.1679], ["Si", 0.3333, 0.0, 0.1679], ["Si", 0.1667, 0.1667, 0.1679], ["Si", 0.3333, 0.5, 0.1679], ["Si", 0.5, 0.8333, 0.1679], ["Si", 0.5, 0.3333, 0.1679], ["Si", 0.6667, 0.6667, 0.1679], ["Si", 0.8333, 0.0, 0.1679], ["Si", 0.6667, 0.1667, 0.1679], ["Si", 0.8333, 0.5, 0.1679], ["Si", 0.0, 0.8333, 0.1679], ["Si", 0.0, 0.3333, 0.1679], ["C", 1.0, 0.5, 0.1817], ["C", 0.1667, 0.8333, 0.1817], ["C", 0.0, 0.0, 0.1817], ["C", 0.1667, 0.3333, 0.1817], ["C", 0.3333, 0.6667, 0.1817], ["C", 0.3333, 0.1667, 0.1817], ["C", 0.5, 0.5, 0.1817], ["C", 0.6667, 0.8333, 0.1817], ["C", 0.5, 1.0, 0.1817], ["C", 0.6667, 0.3333, 0.1817], ["C", 0.8333, 0.6667, 0.1817], ["C", 0.8333, 0.1667, 0.1817], ["Si", 1.0, 0.5, 0.2238], ["Si", 0.1667, 0.8333, 0.2238], ["Si", 0.0, 0.0, 0.2238], ["Si", 0.1667, 0.3333, 0.2238], ["Si", 0.3333, 0.6667, 0.2238], ["Si", 0.3333, 0.1667, 0.2238], ["Si", 0.5, 0.5, 0.2238], ["Si", 0.6667, 0.8333, 0.2238], ["Si", 0.5, 1.0, 0.2238], ["Si", 0.6667, 0.3333, 0.2238], ["Si", 0.8333, 0.6667, 0.2238], ["Si", 0.8333, 0.1667, 0.2238], ["C", 0.1667, 0.6667, 0.2378], ["C", 0.3333, 0.0, 0.2378], ["C", 0.1667, 0.1667, 0.2378], ["C", 0.3333, 0.5, 0.2378], ["C", 0.5, 0.8333, 0.2378], ["C", 0.5, 0.3333, 0.2378], ["C", 0.6667, 0.6667, 0.2378], ["C", 0.8333, 0.0, 0.2378], ["C", 0.6667, 0.1667, 0.2378], ["C", 0.8333, 0.5, 0.2378], ["C", 0.0, 0.8333, 0.2378], ["C", 0.0, 0.3333, 0.2378], ["H", 0.1667, 0.6667, 0.2616], ["H", 0.3333, 0.0, 0.2616], ["H", 0.1667, 0.1667, 0.2616], ["H", 0.3333, 0.5, 0.2616], ["H", 0.5, 0.8333, 0.2616], ["H", 0.5, 0.3333, 0.2616], ["H", 0.6667, 0.6667, 0.2616], ["H", 0.8333, 0.0, 0.2616], ["H", 0.6667, 0.1667, 0.2616], ["H", 0.8333, 0.5, 0.2616], ["H", 0.0, 0.8333, 0.2616], ["H", 0.0, 0.3333, 0.2616], ["O", 0.9948, 0.4039, 0.8117], ["Y", 0.2512, 0.7807, 0.863], ["Y", 0.786, 0.7808, 0.9333], ["O", 0.5116, 0.0366, 0.6474], ["Y", 0.1654, 0.5395, 0.936], ["O", 0.6179, 0.1273, 0.862], ["O", 0.5208, 0.5329, 0.9637], ["B", 0.1798, 0.1369, 0.794], ["O", 0.637, 0.798, 0.6431], ["O", 0.1861, 0.8412, 0.6458], ["O", 0.7635, 0.2666, 0.7901], ["O", 0.087, 0.9031, 0.7065], ["B", 0.546, 0.0172, 0.7153], ["O", 0.3035, 0.3565, 0.9025], ["Y", 0.5337, 0.0981, 0.8124], ["N", 0.2494, 0.1597, 0.7063], ["O", 0.0779, 0.352, 0.7507], ["B", 0.8879, 0.2727, 0.7995], ["Y", 0.08, 0.8658, 0.8137], ["O", 0.3682, 0.6677, 0.6453], ["O", 0.1532, 0.932, 0.8625], ["O", 0.9799, 0.9789, 0.9616], ["Y", 0.8787, 0.5203, 0.797], ["Y", 0.4809, 0.3715, 0.9314], ["O", 0.7079, 0.0623, 0.9042], ["N", 0.6831, 0.3749, 0.9599], ["Y", 0.3745, 0.3814, 0.6866], ["B", 0.1787, 0.4611, 0.7337], ["O", 0.6844, 0.3742, 0.6437], ["O", 0.166, 0.0285, 0.7755], ["O", 0.1106, 0.0944, 0.8214], ["B", 0.7252, 0.0956, 0.8746], ["Y", 0.8165, 0.9564, 0.8177], ["O", 0.9205, 0.1683, 0.7942], ["O", 0.2431, 0.6014, 0.7447], ["N", 0.5105, 0.414, 0.7287], ["Y", 0.3071, 0.8142, 0.7692], ["O", 0.4208, 0.8829, 0.7209], ["O", 0.7383, 0.551, 0.9198], ["N", 0.6931, 0.0485, 0.7105], ["O", 0.0037, 0.5182, 0.6438], ["B", 0.7557, 0.5201, 0.9492], ["O", 0.9366, 0.8217, 0.8932], ["O", 0.0835, 0.6121, 0.6931], ["O", 0.7919, 0.4917, 0.6879], ["O", 0.5331, 0.473, 0.8565], ["O", 0.6729, 0.8488, 0.9641], ["B", 0.5573, 0.3889, 0.8368], ["B", 0.6303, 0.2434, 0.8808], ["O", 0.8527, 0.7773, 0.8294], ["B", 0.7658, 0.5085, 0.6595], ["N", 0.8506, 0.1681, 0.6469], ["B", 0.1052, 0.0441, 0.7087], ["Y", 0.7983, 0.9279, 0.6798], ["Y", 0.3042, 0.0164, 0.6765], ["O", 0.9726, 0.3572, 0.6821], ["O", 0.1793, 0.3751, 0.9646], ["Y", 0.808, 0.6114, 0.8656], ["Y", 0.0947, 0.1881, 0.9366], ["O", 0.3519, 0.6898, 0.9622], ["B", 0.0187, 0.5018, 0.6736], ["B", 0.6375, 0.4749, 0.7409], ["N", 0.3179, 0.1874, 0.9586], ["Y", 0.3246, 0.6818, 0.6964], ["O", 0.2309, 0.4471, 0.7067], ["B", 0.4678, 0.7792, 0.8187], ["B", 0.0708, 0.9316, 0.8862], ["O", 0.1252, 0.3268, 0.6462], ["Y", 0.407, 0.566, 0.8767], ["Y", 0.8805, 0.1254, 0.7446], ["O", 0.5856, 0.7177, 0.9057], ["O", 0.8366, 0.1156, 0.8568], ["Y", 0.9521, 0.6815, 0.7213], ["O", 0.7869, 0.7641, 0.7189], ["O", 0.1425, 0.0574, 0.9026], ["O", 0.5093, 0.1244, 0.7072], ["O", 0.5867, 0.911, 0.811], ["O", 0.9661, 0.9744, 0.6465], ["O", 0.4964, 0.5264, 0.6436], ["Y", 0.2141, 0.4401, 0.7959], ["O", 0.3457, 0.1974, 0.6464], ["O", 0.7733, 0.356, 0.8831], ["Y", 0.3709, 0.1864, 0.7481], ["O", 0.5012, 0.0179, 0.961], ["O", 0.9836, 0.0618, 0.7103], ["O", 0.8639, 0.1657, 0.9642], ["O", 0.3532, 0.8687, 0.905], ["O", 0.1592, 0.8213, 0.9624], ["O", 0.435, 0.7453, 0.8479], ["Y", 0.5282, 0.8642, 0.9303], ["Y", 0.2698, 0.217, 0.8618], ["N", 0.8082, 0.904, 0.7675], ["O", 0.3805, 0.6813, 0.7971], ["O", 0.0064, 0.3228, 0.9121], ["O", 0.45, 0.0553, 0.7689], ["O", 0.3042, 0.8896, 0.8172], ["O", 0.832, 0.6496, 0.9657], ["O", 0.1987, 0.5773, 0.8865], ["O", 0.2152, 0.3873, 0.844], ["O", 0.7644, 0.5261, 0.7533], ["O", 0.6946, 0.4474, 0.8258], ["B", 0.9863, 0.2779, 0.6579], ["O", 0.0035, 0.6281, 0.8432], ["Y", 0.7038, 0.2194, 0.6774], ["Y", 0.7987, 0.2721, 0.9338], ["Y", 0.3, 0.9953, 0.9354], ["O", 0.5118, 0.6613, 0.6859], ["O", 0.514, 0.2308, 0.8954], ["O", 0.9804, 0.4841, 0.9629], ["Y", 0.0161, 0.3867, 0.8654], ["B", 0.7917, 0.8273, 0.744], ["O", 0.8127, 0.6375, 0.6449], ["B", 0.5084, 0.6647, 0.6551], ["O", 0.2707, 0.2769, 0.7848], ["O", 0.056, 0.7126, 0.7712], ["O", 0.4524, 0.2482, 0.8306]]}, "structure_after_r2scan": {"lattice_angstrom": [[9.228, 5.328, 0.0], [-9.228, 5.328, 0.0], [0.0, 0.0, 45.0]], "sites_fractional": [["Si", 0.0026, 0.5005, 0.608], ["Si", 0.1681, 0.8317, 0.6101], ["Si", 0.9917, 0.9896, 0.6117], ["Si", 0.1587, 0.3273, 0.609], ["Si", 0.3373, 0.6658, 0.6098], ["Si", 0.3337, 0.1691, 0.6102], ["Si", 0.4986, 0.5, 0.6073], ["Si", 0.6634, 0.8287, 0.6065], ["Si", 0.5017, 0.0048, 0.611], ["Si", 0.6695, 0.3372, 0.6075], ["Si", 0.8313, 0.6614, 0.6088], ["Si", 0.8344, 0.1621, 0.6088], ["C", 0.1705, 0.6659, 0.5958], ["C", 0.3342, 0.002, 0.596], ["C", 0.1622, 0.1618, 0.5969], ["C", 0.3289, 0.4955, 0.5953], ["C", 0.4987, 0.8352, 0.5954], ["C", 0.5006, 0.3341, 0.5952], ["C", 0.6668, 0.6638, 0.5939], ["C", 0.8308, 0.9952, 0.5948], ["C", 0.6683, 0.1681, 0.5959], ["C", 0.8361, 0.5, 0.5942], ["C", 0.9988, 0.8287, 0.5961], ["C", 0.9981, 0.332, 0.5943], ["Si", 0.168, 0.6667, 0.5534], ["Si", 0.3335, 0.0004, 0.5538], ["Si", 0.1654, 0.165, 0.5539], ["Si", 0.3317, 0.4989, 0.5531], ["Si", 0.4991, 0.8342, 0.5532], ["Si", 0.4998, 0.3332, 0.5529], ["Si", 0.6673, 0.6662, 0.5524], ["Si", 0.8331, 0.9991, 0.553], ["Si", 0.6668, 0.1667, 0.5534], ["Si", 0.8342, 0.5002, 0.5525], ["Si", 0.9997, 0.8326, 0.5537], ["Si", 0.9997, 0.3332, 0.5528], ["C", 0.1667, 0.5, 0.5392], ["C", 0.3333, 0.8333, 0.5392], ["C", 0.1667, 1.0, 0.5392], ["C", 0.3333, 0.3333, 0.5392], ["C", 0.5, 0.6667, 0.5392], ["C", 0.5, 0.1667, 0.5392], ["C", 0.6667, 0.5, 0.5392], ["C", 0.8333, 0.8333, 0.5392], ["C", 0.6667, 1.0, 0.5392], ["C", 0.8333, 0.3333, 0.5392], ["C", 0.0, 0.6667, 0.5392], ["C", 0.0, 0.1667, 0.5392], ["Si", 0.1667, 0.5, 0.4971], ["Si", 0.3333, 0.8333, 0.4971], ["Si", 0.1667, 1.0, 0.4971], ["Si", 0.3333, 0.3333, 0.4971], ["Si", 0.5, 0.6667, 0.4971], ["Si", 0.5, 0.1667, 0.4971], ["Si", 0.6667, 0.5, 0.4971], ["Si", 0.8333, 0.8333, 0.4971], ["Si", 0.6667, 1.0, 0.4971], ["Si", 0.8333, 0.3333, 0.4971], ["Si", 0.0, 0.6667, 0.4971], ["Si", 0.0, 0.1667, 0.4971], ["C", 0.1667, 0.6667, 0.4831], ["C", 0.3333, 0.0, 0.4831], ["C", 0.1667, 0.1667, 0.4831], ["C", 0.3333, 0.5, 0.4831], ["C", 0.5, 0.8333, 0.4831], ["C", 0.5, 0.3333, 0.4831], ["C", 0.6667, 0.6667, 0.4831], ["C", 0.8333, 0.0, 0.4831], ["C", 0.6667, 0.1667, 0.4831], ["C", 0.8333, 0.5, 0.4831], ["C", 0.0, 0.8333, 0.4831], ["C", 0.0, 0.3333, 0.4831], ["Si", 0.1667, 0.6667, 0.4411], ["Si", 0.3333, 0.0, 0.4411], ["Si", 0.1667, 0.1667, 0.4411], ["Si", 0.3333, 0.5, 0.4411], ["Si", 0.5, 0.8333, 0.4411], ["Si", 0.5, 0.3333, 0.4411], ["Si", 0.6667, 0.6667, 0.4411], ["Si", 0.8333, 0.0, 0.4411], ["Si", 0.6667, 0.1667, 0.4411], ["Si", 0.8333, 0.5, 0.4411], ["Si", 0.0, 0.8333, 0.4411], ["Si", 0.0, 0.3333, 0.4411], ["C", 1.0, 0.5, 0.4273], ["C", 0.1667, 0.8333, 0.4273], ["C", 0.0, 0.0, 0.4273], ["C", 0.1667, 0.3333, 0.4273], ["C", 0.3333, 0.6667, 0.4273], ["C", 0.3333, 0.1667, 0.4273], ["C", 0.5, 0.5, 0.4273], ["C", 0.6667, 0.8333, 0.4273], ["C", 0.5, 1.0, 0.4273], ["C", 0.6667, 0.3333, 0.4273], ["C", 0.8333, 0.6667, 0.4273], ["C", 0.8333, 0.1667, 0.4273], ["Si", 1.0, 0.5, 0.3852], ["Si", 0.1667, 0.8333, 0.3852], ["Si", 0.0, 0.0, 0.3852], ["Si", 0.1667, 0.3333, 0.3852], ["Si", 0.3333, 0.6667, 0.3852], ["Si", 0.3333, 0.1667, 0.3852], ["Si", 0.5, 0.5, 0.3852], ["Si", 0.6667, 0.8333, 0.3852], ["Si", 0.5, 1.0, 0.3852], ["Si", 0.6667, 0.3333, 0.3852], ["Si", 0.8333, 0.6667, 0.3852], ["Si", 0.8333, 0.1667, 0.3852], ["C", 0.1667, 0.6667, 0.3712], ["C", 0.3333, 0.0, 0.3712], ["C", 0.1667, 0.1667, 0.3712], ["C", 0.3333, 0.5, 0.3712], ["C", 0.5, 0.8333, 0.3712], ["C", 0.5, 0.3333, 0.3712], ["C", 0.6667, 0.6667, 0.3712], ["C", 0.8333, 0.0, 0.3712], ["C", 0.6667, 0.1667, 0.3712], ["C", 0.8333, 0.5, 0.3712], ["C", 0.0, 0.8333, 0.3712], ["C", 0.0, 0.3333, 0.3712], ["H", 0.1667, 0.6667, 0.3474], ["H", 0.3333, 0.0, 0.3474], ["H", 0.1667, 0.1667, 0.3474], ["H", 0.3333, 0.5, 0.3474], ["H", 0.5, 0.8333, 0.3474], ["H", 0.5, 0.3333, 0.3474], ["H", 0.6667, 0.6667, 0.3474], ["H", 0.8333, 0.0, 0.3474], ["H", 0.6667, 0.1667, 0.3474], ["H", 0.8333, 0.5, 0.3474], ["H", 0.0, 0.8333, 0.3474], ["H", 0.0, 0.3333, 0.3474], ["Si", 0.9954, 0.4964, 0.0001], ["Si", 0.1645, 0.8299, 0.999], ["Si", 0.9944, 0.994, 0.9988], ["Si", 0.1692, 0.3421, 0.0009], ["Si", 0.337, 0.6704, 1.0], ["Si", 0.3289, 0.171, 0.9969], ["Si", 0.5025, 0.5052, 0.9998], ["Si", 0.6679, 0.8359, 0.001], ["Si", 0.5001, 0.0045, 0.9984], ["Si", 0.6671, 0.3383, 0.9992], ["Si", 0.8334, 0.6636, 0.0033], ["Si", 0.8393, 0.1651, 0.0006], ["C", 0.1658, 0.6644, 0.0132], ["C", 0.3319, 0.0021, 0.0122], ["C", 0.162, 0.1673, 0.0123], ["C", 0.3368, 0.5047, 0.0144], ["C", 0.5011, 0.838, 0.0135], ["C", 0.4985, 0.3342, 0.013], ["C", 0.6686, 0.6693, 0.0147], ["C", 0.8338, 0.9985, 0.0148], ["C", 0.6692, 0.1695, 0.012], ["C", 0.8329, 0.4985, 0.0153], ["C", 0.0002, 0.8324, 0.0138], ["C", 0.0003, 0.3346, 0.0148], ["Si", 0.1664, 0.6659, 0.0555], ["Si", 0.3332, 0.0006, 0.0549], ["Si", 0.1655, 0.1664, 0.0551], ["Si", 0.334, 0.5008, 0.056], ["Si", 0.5, 0.8344, 0.0557], ["Si", 0.4993, 0.3329, 0.0552], ["Si", 0.6667, 0.667, 0.0563], ["Si", 0.8338, 0.9997, 0.0562], ["Si", 0.6668, 0.1672, 0.0551], ["Si", 0.8332, 0.4991, 0.0566], ["Si", 0.0004, 0.8337, 0.0559], ["Si", 0.0001, 0.3336, 0.0562], ["C", 0.1667, 0.5, 0.0698], ["C", 0.3333, 0.8333, 0.0698], ["C", 0.1667, 1.0, 0.0698], ["C", 0.3333, 0.3333, 0.0698], ["C", 0.5, 0.6667, 0.0698], ["C", 0.5, 0.1667, 0.0698], ["C", 0.6667, 0.5, 0.0698], ["C", 0.8333, 0.8333, 0.0698], ["C", 0.6667, 1.0, 0.0698], ["C", 0.8333, 0.3333, 0.0698], ["C", 0.0, 0.6667, 0.0698], ["C", 0.0, 0.1667, 0.0698], ["Si", 0.1667, 0.5, 0.1119], ["Si", 0.3333, 0.8333, 0.1119], ["Si", 0.1667, 1.0, 0.1119], ["Si", 0.3333, 0.3333, 0.1119], ["Si", 0.5, 0.6667, 0.1119], ["Si", 0.5, 0.1667, 0.1119], ["Si", 0.6667, 0.5, 0.1119], ["Si", 0.8333, 0.8333, 0.1119], ["Si", 0.6667, 1.0, 0.1119], ["Si", 0.8333, 0.3333, 0.1119], ["Si", 0.0, 0.6667, 0.1119], ["Si", 0.0, 0.1667, 0.1119], ["C", 0.1667, 0.6667, 0.1259], ["C", 0.3333, 0.0, 0.1259], ["C", 0.1667, 0.1667, 0.1259], ["C", 0.3333, 0.5, 0.1259], ["C", 0.5, 0.8333, 0.1259], ["C", 0.5, 0.3333, 0.1259], ["C", 0.6667, 0.6667, 0.1259], ["C", 0.8333, 0.0, 0.1259], ["C", 0.6667, 0.1667, 0.1259], ["C", 0.8333, 0.5, 0.1259], ["C", 0.0, 0.8333, 0.1259], ["C", 0.0, 0.3333, 0.1259], ["Si", 0.1667, 0.6667, 0.1679], ["Si", 0.3333, 0.0, 0.1679], ["Si", 0.1667, 0.1667, 0.1679], ["Si", 0.3333, 0.5, 0.1679], ["Si", 0.5, 0.8333, 0.1679], ["Si", 0.5, 0.3333, 0.1679], ["Si", 0.6667, 0.6667, 0.1679], ["Si", 0.8333, 0.0, 0.1679], ["Si", 0.6667, 0.1667, 0.1679], ["Si", 0.8333, 0.5, 0.1679], ["Si", 0.0, 0.8333, 0.1679], ["Si", 0.0, 0.3333, 0.1679], ["C", 1.0, 0.5, 0.1817], ["C", 0.1667, 0.8333, 0.1817], ["C", 0.0, 0.0, 0.1817], ["C", 0.1667, 0.3333, 0.1817], ["C", 0.3333, 0.6667, 0.1817], ["C", 0.3333, 0.1667, 0.1817], ["C", 0.5, 0.5, 0.1817], ["C", 0.6667, 0.8333, 0.1817], ["C", 0.5, 1.0, 0.1817], ["C", 0.6667, 0.3333, 0.1817], ["C", 0.8333, 0.6667, 0.1817], ["C", 0.8333, 0.1667, 0.1817], ["Si", 1.0, 0.5, 0.2238], ["Si", 0.1667, 0.8333, 0.2238], ["Si", 0.0, 0.0, 0.2238], ["Si", 0.1667, 0.3333, 0.2238], ["Si", 0.3333, 0.6667, 0.2238], ["Si", 0.3333, 0.1667, 0.2238], ["Si", 0.5, 0.5, 0.2238], ["Si", 0.6667, 0.8333, 0.2238], ["Si", 0.5, 1.0, 0.2238], ["Si", 0.6667, 0.3333, 0.2238], ["Si", 0.8333, 0.6667, 0.2238], ["Si", 0.8333, 0.1667, 0.2238], ["C", 0.1667, 0.6667, 0.2378], ["C", 0.3333, 0.0, 0.2378], ["C", 0.1667, 0.1667, 0.2378], ["C", 0.3333, 0.5, 0.2378], ["C", 0.5, 0.8333, 0.2378], ["C", 0.5, 0.3333, 0.2378], ["C", 0.6667, 0.6667, 0.2378], ["C", 0.8333, 0.0, 0.2378], ["C", 0.6667, 0.1667, 0.2378], ["C", 0.8333, 0.5, 0.2378], ["C", 0.0, 0.8333, 0.2378], ["C", 0.0, 0.3333, 0.2378], ["H", 0.1667, 0.6667, 0.2616], ["H", 0.3333, 0.0, 0.2616], ["H", 0.1667, 0.1667, 0.2616], ["H", 0.3333, 0.5, 0.2616], ["H", 0.5, 0.8333, 0.2616], ["H", 0.5, 0.3333, 0.2616], ["H", 0.6667, 0.6667, 0.2616], ["H", 0.8333, 0.0, 0.2616], ["H", 0.6667, 0.1667, 0.2616], ["H", 0.8333, 0.5, 0.2616], ["H", 0.0, 0.8333, 0.2616], ["H", 0.0, 0.3333, 0.2616], ["O", 0.9967, 0.3772, 0.8111], ["Y", 0.2474, 0.7607, 0.8646], ["Y", 0.7852, 0.7736, 0.9336], ["O", 0.5135, 0.0287, 0.6474], ["Y", 0.1617, 0.5343, 0.9363], ["O", 0.5857, 0.0824, 0.8653], ["O", 0.5162, 0.5224, 0.9641], ["B", 0.1967, 0.126, 0.7936], ["O", 0.6395, 0.7952, 0.6427], ["O", 0.1781, 0.8311, 0.6456], ["O", 0.7552, 0.2459, 0.796], ["O", 0.1029, 0.8813, 0.7086], ["B", 0.5533, 0.9866, 0.7166], ["O", 0.2974, 0.3393, 0.9038], ["Y", 0.5303, 0.0715, 0.8137], ["N", 0.2517, 0.1391, 0.7058], ["O", 0.0833, 0.3177, 0.7509], ["B", 0.881, 0.246, 0.8009], ["Y", 0.0833, 0.8553, 0.8127], ["O", 0.3719, 0.6633, 0.6466], ["O", 0.1472, 0.9069, 0.8632], ["O", 0.9783, 0.9744, 0.9619], ["Y", 0.879, 0.4987, 0.7991], ["Y", 0.4797, 0.3623, 0.9323], ["O", 0.7019, 0.0406, 0.9057], ["N", 0.6812, 0.3668, 0.9605], ["Y", 0.3768, 0.3552, 0.685], ["B", 0.1833, 0.4321, 0.7348], ["O", 0.6858, 0.3647, 0.6449], ["O", 0.1693, 0.0152, 0.7745], ["O", 0.1312, 0.0872, 0.8213], ["B", 0.7058, 0.0649, 0.8759], ["Y", 0.8029, 0.9258, 0.8186], ["O", 0.904, 0.1358, 0.7945], ["O", 0.2393, 0.5697, 0.747], ["N", 0.5261, 0.3821, 0.7249], ["Y", 0.3114, 0.7871, 0.7711], ["O", 0.4384, 0.8516, 0.7257], ["O", 0.7405, 0.5412, 0.9201], ["N", 0.7025, 0.0263, 0.7112], ["O", 0.0046, 0.5084, 0.6445], ["B", 0.756, 0.5116, 0.9496], ["O", 0.9309, 0.8023, 0.8937], ["O", 0.0984, 0.6014, 0.6935], ["O", 0.8088, 0.4838, 0.6878], ["O", 0.5269, 0.4438, 0.8595], ["O", 0.6711, 0.8394, 0.9646], ["B", 0.5589, 0.3725, 0.8376], ["B", 0.5909, 0.1999, 0.8823], ["O", 0.8611, 0.7623, 0.8309], ["B", 0.7734, 0.4998, 0.6599], ["N", 0.8528, 0.1663, 0.6466], ["B", 0.1113, 0.0178, 0.7093], ["Y", 0.7937, 0.8906, 0.6812], ["Y", 0.3095, 0.0011, 0.6747], ["O", 0.9788, 0.3476, 0.683], ["O", 0.175, 0.3681, 0.9645], ["Y", 0.8033, 0.5892, 0.8676], ["Y", 0.0958, 0.1818, 0.9365], ["O", 0.3457, 0.679, 0.9633], ["B", 0.0238, 0.4913, 0.6741], ["B", 0.651, 0.4404, 0.7382], ["N", 0.3164, 0.1793, 0.959], ["Y", 0.3335, 0.6603, 0.6987], ["O", 0.2453, 0.4271, 0.7084], ["B", 0.4616, 0.7538, 0.8206], ["B", 0.0632, 0.9128, 0.8859], ["O", 0.1284, 0.3198, 0.6463], ["Y", 0.4031, 0.5467, 0.8775], ["Y", 0.8882, 0.0938, 0.7449], ["O", 0.5784, 0.6975, 0.9072], ["O", 0.8104, 0.0837, 0.8562], ["Y", 0.9648, 0.6607, 0.7228], ["O", 0.7927, 0.732, 0.7208], ["O", 0.1302, 0.0421, 0.9015], ["O", 0.5056, 0.0846, 0.7079], ["O", 0.5765, 0.881, 0.8098], ["O", 0.9626, 0.964, 0.6469], ["O", 0.4978, 0.5216, 0.644], ["Y", 0.2157, 0.4117, 0.7965], ["O", 0.3469, 0.1881, 0.6465], ["O", 0.7278, 0.3173, 0.8851], ["Y", 0.3786, 0.1609, 0.7466], ["O", 0.4999, 0.0098, 0.9611], ["O", 0.9849, 0.0255, 0.7113], ["O", 0.8604, 0.1601, 0.9647], ["O", 0.333, 0.8335, 0.9081], ["O", 0.1584, 0.8197, 0.9629], ["O", 0.4404, 0.735, 0.8504], ["Y", 0.5193, 0.845, 0.932], ["Y", 0.2796, 0.2003, 0.8638], ["N", 0.8154, 0.8726, 0.7694], ["O", 0.3695, 0.6482, 0.8009], ["O", 0.9977, 0.3133, 0.9117], ["O", 0.446, 0.0284, 0.7705], ["O", 0.2984, 0.8638, 0.8184], ["O", 0.8284, 0.6424, 0.966], ["O", 0.2, 0.5576, 0.8866], ["O", 0.2163, 0.3685, 0.8451], ["O", 0.7731, 0.4893, 0.7526], ["O", 0.693, 0.4482, 0.8254], ["B", 0.9888, 0.2702, 0.6579], ["O", 0.9916, 0.5809, 0.848], ["Y", 0.7054, 0.201, 0.6782], ["Y", 0.7914, 0.2575, 0.9339], ["Y", 0.2994, 0.9883, 0.9349], ["O", 0.5314, 0.6663, 0.6859], ["O", 0.4679, 0.1827, 0.8958], ["O", 0.9792, 0.4805, 0.9633], ["Y", 0.0204, 0.3743, 0.8648], ["B", 0.7968, 0.7948, 0.7458], ["O", 0.8123, 0.6292, 0.6458], ["B", 0.5137, 0.6616, 0.6551], ["O", 0.2938, 0.2649, 0.7847], ["O", 0.0583, 0.6917, 0.7736], ["O", 0.4631, 0.2293, 0.8319]]}, "definitions": "The barrier for holes is the channel's valence edge less the insulator's, and that for electrons is the insulator's conduction edge less the channel's. By our own rule, the glass's valence edge passes over one filled level for every 20 anions, which in oxides usually puts it 0.2 to 0.7 eV under the highest, and with nitrogen can put it further. Its conduction edge passes over up to as many empty levels that are spread over fewer than ten atoms.", "run_times": ["r²SCAN and HSE06 on the channel's crystal (8 atoms): 8 s on 16 vCPUs (Intel Xeon).", "melt, quench and vibrations of the glass with PET-MAD, 6 runs (109 atoms): 1,598 to 2,166 s each on 4 vCPUs (AMD EPYC).", "r²SCAN relaxation of the glass in the DFT code, 6 runs (109 atoms): 165 to 963 s each on 16 vCPUs (AMD EPYC, Intel Xeon).", "levels of the glass in the DFT code, once with HSE06 and twice with dielectric-dependent PBE0, 6 runs (109 atoms): 217 to 630 s each on 16 vCPUs (AMD EPYC, Intel Xeon).", "melt and quench of the insulator on the channel with PET-MAD, 10 runs (284 atoms): 657 to 2,037 s each on 16 vCPUs (AMD EPYC, Intel Xeon).", "r²SCAN relaxation of the stack in the DFT code, 10 runs (380 atoms): 227 to 508 s each on 16 vCPUs (AMD EPYC, Intel Xeon)."]}